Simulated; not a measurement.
{"material": "amorphous Si₅₀N₃₄H₁₆ at 2.310 g/cm³", "nominal_atomic_percent": {"H": 16.0, "N": 34.0, "Si": 50.0}, "how_its_cells_were_made": "Learned potentials (NEPs) cooled 6 melts of about 112 atoms (starting temperature 3200 to 3800 K) at 7 to 34 K/ps, at the stated density. Of several coolings of each, the amorphous one of lowest energy was annealed by the learned potential PET-MAD. The amorphous ones were 6 from NEP89. VASP, in r²SCAN+rVV10 without spin, then relaxed each glass's atoms at 0 K. Springs hindered gas molecules from forming while it was hot. The density is an input. So fast a quench leaves far more dangling bonds than a real film has, and the composition may really crystallise or unmix.", "cell": "Number 6 of 6. One cell's values scatter about the glass's.", "atoms_in_the_cell": {"H": 18, "N": 38, "Si": 56}, "structure": {"method": "A learned potential's quench, last relaxed in r²SCAN+rVV10 by our DFT code.", "cubic_cell_side_angstrom": 11.513, "positions_angstrom": {"H": [[4.31, 5.43, 10.59], [1.09, 6.96, 6.52], [5.93, 11.02, 5.79], [10.07, 4.81, 1.34], [1.27, 1.63, 5.3], [2.35, 3.89, 3.6], [2.43, 6.83, 4.4], [9.08, 10.87, 0.73], [4.38, 7.06, 10.24], [3.09, 0.04, 6.15], [0.56, 1.07, 3.31], [3.53, 4.5, 0.72], [10.26, 1.0, 5.94], [3.45, 10.75, 9.45], [5.25, 8.1, 1.42], [0.38, 1.44, 8.52], [0.83, 4.52, 0.34], [5.24, 3.16, 9.26]], "N": [[7.32, 5.72, 1.67], [3.28, 3.65, 0.22], [9.43, 1.14, 3.58], [4.45, 1.27, 10.62], [1.13, 11.04, 9.98], [7.93, 10.19, 3.69], [7.19, 4.72, 9.52], [10.19, 0.81, 10.47], [5.39, 10.84, 4.94], [11.01, 3.26, 4.3], [1.13, 2.05, 10.95], [0.18, 11.18, 0.95], [10.78, 10.93, 7.91], [3.05, 11.2, 3.52], [10.78, 2.3, 1.46], [5.35, 0.9, 7.9], [9.84, 2.24, 8.16], [5.37, 9.96, 10.88], [1.53, 8.74, 0.24], [3.46, 3.93, 7.06], [0.7, 3.51, 6.94], [7.48, 1.78, 9.62], [4.34, 1.58, 1.89], [2.33, 3.92, 4.62], [6.0, 3.32, 0.21], [5.46, 10.56, 2.15], [1.72, 4.49, 9.44], [4.32, 1.96, 4.71], [6.67, 1.19, 3.37], [5.79, 3.73, 2.98], [2.7, 2.0, 8.65], [8.2, 3.06, 1.9], [3.06, 10.95, 0.59], [8.1, 0.16, 7.32], [9.3, 3.47, 10.8], [8.0, 3.39, 4.65], [4.86, 6.18, 10.18], [5.25, 4.5, 5.51]], "Si": [[1.42, 1.18, 9.48], [10.08, 7.93, 1.47], [0.92, 6.09, 9.37], [3.45, 7.95, 4.52], [4.68, 5.2, 7.02], [6.79, 4.02, 1.59], [4.36, 1.66, 8.93], [6.6, 3.18, 10.1], [0.35, 7.58, 11.23], [0.96, 3.08, 5.27], [2.07, 9.74, 3.73], [5.23, 2.14, 3.24], [11.38, 9.45, 7.13], [8.31, 6.54, 0.47], [8.06, 2.15, 3.39], [6.08, 8.01, 7.85], [8.79, 5.06, 10.18], [9.6, 3.92, 5.2], [6.54, 4.45, 4.4], [7.97, 7.78, 6.36], [9.2, 2.05, 9.75], [10.29, 5.68, 8.54], [9.6, 3.45, 1.0], [4.1, 11.09, 10.72], [6.54, 9.82, 9.5], [5.97, 5.84, 8.89], [10.9, 10.92, 9.63], [8.11, 8.5, 4.1], [1.68, 7.76, 7.65], [0.43, 6.52, 2.26], [9.54, 10.93, 3.62], [3.82, 3.47, 5.4], [3.89, 11.41, 2.03], [2.05, 8.24, 1.89], [10.24, 10.33, 1.49], [11.33, 1.25, 0.24], [3.92, 0.27, 4.96], [4.48, 2.43, 0.39], [10.53, 7.82, 3.9], [11.38, 9.85, 4.78], [6.0, 9.49, 0.9], [6.92, 0.51, 8.42], [10.9, 1.95, 3.16], [2.1, 3.54, 8.0], [7.86, 8.62, 11.04], [4.16, 7.09, 2.36], [10.49, 3.62, 7.36], [9.19, 6.2, 4.93], [1.71, 3.68, 11.02], [1.49, 10.45, 0.08], [10.03, 8.75, 10.1], [6.41, 11.01, 3.55], [7.36, 6.37, 3.35], [9.79, 7.86, 7.84], [9.66, 0.67, 7.25], [3.97, 7.5, 6.81]]}}, "density": {"method": "It's an input.", "g_per_cm3": 2.31}, "pressure": {"method": "The static pressure at that density, in r²SCAN+rVV10 by our DFT code.", "known_error": "It was within 1.5 GPa of VASP's in 19 films. It depends on the quench, and isn't a prediction of a deposited film's stress.", "gpa": -2.2}, "thermal_conductivity": {"method": "Calculated by the harmonic theory of Allen and Feldman, in r²SCAN+rVV10 without spin, by our plane-wave PAW DFT code. That relaxed the cell's atoms again at its volume, to 0.003 eV/Å, and found its force constants by perturbation theory, at 500 eV and the k-point (¼, ¼, ¼). They were interpolated to 4×4×4 wavevectors. The long-ranged forces of the Born charges are left out in this cell, and the levels there are smeared by 0.05 eV. A mode's diffusivity sums its couplings to the others by the heat flux, and we gave that sum's delta function a Gaussian's standard deviation of 1.4 meV, which is four spacings of the lower half of the modes. The modes have Bose–Einstein statistics, and the structure is frozen at every temperature. Anharmonicity, the long free paths of sound waves, any electrons' heat and a film's interfaces are left out.", "known_error": "It failed its check, and can read far too low. For 17 films of silicon nitride, silicon and carbon at room temperature, it gave a median 0.7 of the measured value, and 0.4 to 1.0 for eight in ten. It told them apart no better than one constant does. Hydrogenated silicon came out at a third of the measured value, and a bulk diamond-like carbon at under a tenth. Three carbon films read 0.8 to 1.5 at room temperature, and 0.4 to 0.9 at 100 K.", "cautions": ["Some of these results are doubtful; see the notes after them."], "at_300_k_w_per_m_k": 0.768, "along_x_y_and_z_at_300_k_w_per_m_k": [0.875, 0.694, 0.735], "by_temperature_w_per_m_k": {"100 K": 0.374, "150 K": 0.539, "200 K": 0.647, "250 K": 0.719, "300 K": 0.768, "400 K": 0.829, "500 K": 0.863, "600 K": 0.884}, "notes_on_the_results": {"cautions": ["In this cell, halving or doubling the Gaussian changes the value at 100 K by 13%.", "Its response to a field was very uneven, or off by over 10% by the program's estimate, so it was run again without the field."]}}, "run_times": ["r²SCAN+rVV10 relaxation, perturbation theory with a field and Allen–Feldman sums in our DFT code (112 atoms): 744 s on 16 vCPUs (AMD EPYC).", "r²SCAN+rVV10 relaxation, perturbation theory and Allen–Feldman sums in our DFT code (112 atoms): 712 s on 16 vCPUs (AMD EPYC)."]}